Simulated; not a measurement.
{"formula": "Er2HfS5", "space_group": "Pnma", "property": "point defect", "of": {"defect": "Er vacancy"}, "method": {"name": "r²SCAN supercell at one k-point, searched from several starting structures in PBEsol, corrected for its size, and set against HSE06's band edges", "program": "VASP 6.6.1, with our DFT code for the band edges and the permittivity, and pydefect 0.10.1 for the correction"}, "notes": ["Charges from +1 to −3 were calculated, in a supercell of 64 atoms whose images lie 10.5 Å apart. There, at one mean-value k-point, away from Γ, VASP relaxed 51 defect structures with PBEsol, and then, with r²SCAN, the best at each charge that the defect held. A relaxation stops, often at its first step in the second functional, once it is predicted to gain under 4 meV more in the first or 8 meV in the second, and that gain is counted. One that runs out of steps may have up to 50 meV left. The size correction (after Kumagai and Oba) uses a static permittivity of 16.8 to 19.1 by axis.", "At a charge of −1 or above, the vacancy's holes can bond the anions around it in many ways. So further starting structures brought those anions together, or moved one towards the empty site. The most promising new structures, if any, were also relaxed in r²SCAN, and count where it finds them clearly lower. A still lower one isn't ruled out.", "Only the nearest neighbours are listed, so longer bonds may be left out.", "The remaining notes are on the crystal's structure and ground state.", "Er is calculated as trivalent, with its 4f electrons held in the core, so their moment and levels are left out. Its PAW file is pslibrary's, regenerated with an added f projector that was set by agreement with VASP.", "The gap in r²SCAN is typically 20 to 30% too narrow, by our tests.", "The ground state's values with spin–orbit coupling are our DFT code's without it, plus the changes that VASP finds in r²SCAN, since our DFT code can't add it with our PAW files that hold 4f electrons in the core."], "structure": {"cell": {"a": 11.498, "b": 7.657, "c": 7.207}, "sites": [["Er", "8d", 0.1793, 0.003, 0.0191], ["Hf", "4c", 0.4951, 0.25, 0.0757], ["S", "4c", 0.2078, 0.25, 0.3081], ["S", "4c", 0.3193, 0.25, 0.8299], ["S", "4c", 0.497, 0.25, 0.4485], ["S", "8d", 0.0956, 0.036, 0.6598]], "relaxed_in": "r²SCAN", "starting_structure": "a calculated one from the Materials Project"}, "values": {"host_band_gap_eV": 2.08, "stable_charges": [1, -1, -3], "transition_levels": [{"charges": "+1/-1", "above_valence_band_eV": 0.71, "below_conduction_band_eV": 1.37}, {"charges": "-1/-3", "above_valence_band_eV": 0.83, "below_conduction_band_eV": 1.24}], "formation_energy_with_fermi_level_at_valence_band_top_eV": {"+1": 1.17, "0": 2.31, "-1": 2.59, "-3": 4.26}, "formation_energy_with_fermi_level_in_mid_gap_eV": 1.15, "growth_for_these_energies": {"favours_the_defect": "most", "chemical_potentials_from_elements_at_0_K_eV": {"Er": -5.91}, "in_equilibrium_with": ["the phases into which the crystal would decompose, in its place", "solid Er₂S₃ (structure by analogy)", "solid HfS₂ from the Materials Project", "solid HfS₃ from the Materials Project"]}, "opposite_growth": {"chemical_potentials_from_elements_at_0_K_eV": {"Er": -3.13}, "in_equilibrium_with": ["the phases into which the crystal would decompose, in its place", "solid HfS₂ from the Materials Project", "solid ErHf₄S₈ (structure by analogy)"], "adds_to_formation_energy_eV": 2.78}, "capture_of_a_carrier": {"charge_before": 0, "captures": "hole", "zero_phonon_line_eV": 1.14, "relaxation_energy_eV": 1.0, "mean_phonon_energy_meV": 16, "huang_rhys_factor": 61.0, "classical_barrier_to_nonradiative_capture_eV": 0.01, "emission_peak_if_radiative_eV": null, "emission_width_at_300_K_eV": null}}, "ground_state": {"method": "r²SCAN", "program": "our DFT code", "energy_above_hull_meV_per_atom": 25, "magnetic_order_without_4f_moments": "none"}, "notes_on_the_results": {"notes": ["Aligned by the mean electrostatic potential, HSE06's valence-band top lies 0.35 eV below r²SCAN's, and its conduction-band bottom 0.12 eV above r²SCAN's, whose gap is 1.60 eV with the supercell's settings. These values leave out spin–orbit coupling, which narrows the ground state's gap by 0.05 eV. The 4f electrons of Er are held in the core, so any band edge, level or trapping that they would bring is left out. Unless it is said below, a deep level stays put while those edges move, so its depth changes by that edge's shift.", "The level (+1/−1) takes more than one electron at once (negative U), and there the charge 0 lies 0.43 eV higher. The level (−1/−3) takes more than one electron at once (negative U), and there the charge −2 lies 0.28 eV higher with its hole self-trapped (and its self-interaction taken out).", "At a charge of −3, its 8 nearest S (at first 2.77 to 2.96 Å away) move by up to 0.2 Å outwards. At a charge of −1, one S atom nearby moves 1.2 Å towards the site, and then has 1 S at 2.07 Å. At a charge of +1, one S atom nearby moves 2.1 Å, and then has 2 S at 2.09 to 2.13 Å.", "These energies put the crystal 25 meV per atom above its competing phases of other formulas, which is within the functional's error, so it is taken as level with them, which narrows the chemical potentials' range or fixes them.", "At a charge of 0 the defect can capture a hole from the valence-band top, which frees 1.14 eV. The atoms then move, by 4.9 amu^½ Å in mass-weighted distance, and give 1.00 eV to phonons, so the emission peaks at 0.14 eV. Of that relaxation, 0.08 eV is the correction for the cell's size, mostly for the ions' polarisation beyond it. The motion and its forces are only those within the cell. By the forces that set off that motion, the phonons' mean energy is 16 meV, and so the Huang–Rhys factor is 61. That makes the band 0.30 eV wide at half its height in the cold, and 0.54 eV at 300 K. The two states' parabolas cross 0.01 eV up, which is the classical barrier to capture without light. Any error in HSE06's gap passes into these energies. This capture is at the level (+1/0), 1.14 eV above the valence-band top and 0.93 eV below the conduction-band bottom. That isn't among the levels above, since the state at a charge of 0 misses being stable by 0.43 eV where it comes nearest. In that state, with one unpaired electron and 73% of the atoms' spin on two S, one S atom nearby moves 1.7 Å towards the site, and then has 1 S at 2.07 Å. Stiff modes rule the phonons' mean energy, so the Huang–Rhys factor is a lower bound. By these energies so much of what the capture frees goes to phonons that it would hardly give light, so its peak and width are only for information. In our tests in GaN, this method's emission peaks were 0.15 to 0.9 eV too low.", "With the Fermi level at the valence-band top, the formation energy is 3.70 eV at a charge of −2. By these runs that charge is never stable.", "With the Fermi level less than 0.66 eV below the conduction-band bottom its energy is below zero, so it would form until it had pushed the Fermi level back."], "on_the_method": {"known_error": "This sort of defect wasn't checked systematically, but donors' levels deeper than 0.1 eV were 0.4 eV from measured ones on average, and anion vacancies' 0.6 eV; formation energies were 0.5 eV off for Schottky and Frenkel pairs, nearly all in halides, and a like calculation of neutral oxygen vacancies was 0.8 eV off."}}, "run_times": {"this_property": ["Our DFT code, r²SCAN single point (32 atoms, 18 k-points): 33 s on 4 vCPUs (Intel Xeon).", "Our DFT code, HSE06 single point (32 atoms, 18 k-points): 3.0 min on 32 vCPUs (Intel Xeon).", "Our DFT code, r²SCAN single point with band energies (32 atoms, 32 k-points, bands at 4 k-points): 16 s on 16 vCPUs (AMD EPYC).", "Our DFT code, r²SCAN DFPT Γ-point phonons, permittivity and Born charges with their ground state (32 atoms, 24 k-points, 144-point k-mesh for the field's response in a reduced basis): 31 min on 16 vCPUs (AMD EPYC).", "pydefect, finite-size charge corrections, 64 runs: 2 to 4 s each on 4 vCPUs (AMD EPYC), summing to 2.7 min.", "Its runs, timed or not, include those on the perfect crystal, and any on an element, but not those behind its hull of competing phases."]}}